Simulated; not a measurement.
{"formula": "Nb3Mo2Mn", "space_group": "Cmmm", "property": "relaxed structure and formation energy", "method": {"name": "r²SCAN", "program": "dft", "known_error": "On magnetic metals in our tests, it missed measured formation enthalpies by 0.08 eV per atom and volumes by 2% on average. Its competing phases and elements may have used any of our builds. Put on one zero, their energies agreed within 0.13 meV per atom in nine of ten, but about one magnetic run in fifty ended in another state."}, "notes": ["A learned potential took the relaxation's first steps, and DFT finished it. No distortion of lower symmetry was looked for, except any that an order of spins or orbitals brings, so the crystal may be unstable against one.", "The hull is built from a list of measured and predicted phases of these elements, in the same method. Most of those were relaxed by a learned potential and then loosely by DFT, which in a few left the potential's cell as it was.", "In our tests the cohesive energies of 22 transition metals missed by 0.4 eV per atom on average, and a compound carries its elements' errors in proportion.", "The states at the Fermi level are averaged over about 0.1 eV.", "A label such as Nb1 counts that element's sites, in the structure's order.", "The formation energy is relative to bcc Nb, bcc Mo and antiferromagnetic δ-Mn (lower in r²SCAN than its usual form).", "Our list of phases has no other structure of this formula, so none was compared.", "r²SCAN can give a metal moments that are too large, or that the real one lacks, and can choose the wrong order."], "values": {"formation_energy_eV_per_atom": -0.046, "energy_above_hull_meV_per_atom": 57, "cohesive_energy_eV_per_atom": 5.68, "band_gap_eV": 0.0, "states_at_fermi_level_per_eV_per_atom": 0.65, "unenhanced_sommerfeld_coefficient_mJ_per_K2_per_mol_of_atoms": 1.53, "density_g_per_cm3": 8.88, "volume_Å3_per_atom": 16.37, "magnetic_order": "antiferromagnetic", "kind_of_order_is_decided_in_this_method": true, "net_moment_μB_per_formula_unit": 0.0, "dimensions_of_bonding": 3, "is_polar": false, "nearest_neighbours_Å": {"Nb–Mn": 2.76, "Nb–Mo": 2.76}, "neighbours": {"Nb1": "6 Mo (2 at 2.76, 2 at 2.77 and 2 at 2.78 Å), 2 Mn at 2.80 Å and 6 Nb (1 at 3.17, 4 at 3.20 and 1 at 3.22 Å)", "Nb2": "5 Mo (4 at 2.76 and 1 at 2.78 Å), 3 Mn (1 at 2.76 and 2 at 2.78 Å) and 6 Nb at 3.16 to 3.23 Å", "Mo1": "8 Nb at 2.76 Å and 6 Mo at 3.20 Å", "Mo2": "8 Nb at 2.78 Å, 2 Mo at 3.20 Å and 4 Mn at 3.22 Å", "Mo3": "8 Nb (6 at 2.76 and 2 at 2.77 Å), 4 Mo (2 at 3.19 and 2 at 3.20 Å) and 2 Mn at 3.20 Å", "Mn": "8 Nb (2 at 2.76, 4 at 2.78 and 2 at 2.80 Å), 2 Mn at 3.16 Å and 4 Mo (2 at 3.20 and 2 at 3.22 Å)"}, "lowest_mixture_of_other_formulas": [{"formula": "Nb5Mo4", "space_group": "P-3m1", "share_of_atoms": 0.75, "formation_energy_eV_per_atom": -0.125, "structure_is_by_analogy": true}, {"formula": "NbMn2", "space_group": "Ama2", "share_of_atoms": 0.25, "formation_energy_eV_per_atom": -0.037}], "energy_above_that_mixture_meV_per_atom": 57}, "structure": {"cell": {"a": 4.526, "b": 13.578, "c": 6.394}, "sites": [["Nb", "4k", 0, 0, 0.2481], ["Nb", "8n", 0, 0.3337, 0.2473], ["Mo", "2b", 0.5, 0, 0], ["Mo", "2c", 0.5, 0, 0.5], ["Mo", "4i", 0, 0.1671, 0], ["Mn", "4j", 0, 0.1688, 0.5]], "relaxed_in": "r²SCAN", "before_relaxation": {"source": "a calculated one from the Alexandria database", "space_group": "Cmmm", "cell": {"a": 4.51, "b": 13.523, "c": 6.374}, "sites": [["Nb", "4k", 0, 0, 0.2535], ["Nb", "8n", 0, 0.3311, 0.2563], ["Mo", "2b", 0.5, 0, 0], ["Mo", "2c", 0.5, 0, 0.5], ["Mo", "4i", 0, 0.167, 0], ["Mn", "4j", 0, 0.1676, 0.5]]}}, "run_times": {"relaxation_and_ground_state": ["The learned potential PET-OMat, first guess at the structure, which DFT may not use (12 atoms): 9 s on 4 vCPUs (AMD EPYC).", "r²SCAN single point, 2 runs (12 atoms): 19 s (216 k-points, light settings) and 22 s (48 k-points, spin-polarised) on 4 vCPUs (AMD EPYC).", "r²SCAN single point, 17 runs (spin-polarised): from 9 s (12 atoms, 240 k-points, light settings) to 75 s (24 atoms, 216 k-points) on 16 vCPUs (AMD EPYC), summing to 7.7 min.", "r²SCAN relaxation, 4 runs: from 12 s (12 atoms, 192 k-points, 6 steps) to 36 s (24 atoms, 96 k-points, spin-polarised, 5 steps) on 16 vCPUs (AMD EPYC), summing to 1.9 min.", "r²SCAN single point (12 atoms, 216 k-points, spin-polarised, light settings): 19 s on 16 vCPUs (AMD EPYC).", "r²SCAN single point with band energies (24 atoms, 216 k-points, bands at 131 k-points, spin-polarised): 92 s on 16 vCPUs (AMD EPYC).", "Together these used 3.1 vCPU-hours."]}}